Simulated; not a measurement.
{"formula": "Rh3In2Ga", "space_group": "Cmmm", "property": "relaxed structure and formation energy", "method": {"name": "r²SCAN", "program": "dft", "known_error": "On alloys and other crystals with few anions or none in our tests, it missed measured formation enthalpies by 0.05 eV per atom and volumes by 1.5% on average. Its competing phases and elements may have used any of our builds. Put on one zero, their energies agreed within 0.13 meV per atom in nine of ten, but about one magnetic run in fifty ended in another state."}, "notes": ["A learned potential took the relaxation's first steps, and DFT finished it. No distortion of lower symmetry was looked for, except any that an order of spins or orbitals brings, so the crystal may be unstable against one.", "The hull is built from a list of measured and predicted phases of these elements, in the same method. Most of those were relaxed by a learned potential and then loosely by DFT, which in a few left the potential's cell as it was.", "In our tests the cohesive energies of 22 transition metals missed by 0.4 eV per atom on average, and a compound carries its elements' errors in proportion.", "The states at the Fermi level are averaged over about 0.1 eV.", "A label such as Rh1 counts that element's sites, in the structure's order.", "The formation energy is relative to fcc Rh, tetragonal In and α-Ga.", "Our list of phases has no other structure of this formula, so none was compared."], "values": {"formation_energy_eV_per_atom": -0.562, "energy_above_hull_meV_per_atom": 27, "cohesive_energy_eV_per_atom": 4.56, "band_gap_eV": 0.0, "states_at_fermi_level_per_eV_per_atom": 0.31, "unenhanced_sommerfeld_coefficient_mJ_per_K2_per_mol_of_atoms": 0.74, "density_g_per_cm3": 10.85, "volume_Å3_per_atom": 15.51, "magnetic_order": "none", "dimensions_of_bonding": 3, "is_polar": false, "nearest_neighbours_Å": {"Rh–Ga": 2.6, "Rh–In": 2.68}, "neighbours": {"Rh1": "2 Ga at 2.68 Å, 6 In (2 at 2.68 and 4 at 2.77 Å) and 5 Rh (4 at 3.11 and 1 at 3.17 Å)", "Rh2": "3 Ga (1 at 2.60 and 2 at 2.64 Å), 5 In at 2.69 to 2.86 Å and 5 Rh (2 at 2.97, 1 at 3.03 and 2 at 3.11 Å)", "In1": "8 Rh (4 at 2.77 and 4 at 2.86 Å) and 4 In at 3.06 Å", "In2": "8 Rh (4 at 2.68 and 4 at 2.69 Å) and 4 Ga at 3.06 Å", "In3": "8 Rh (2 at 2.76, 2 at 2.77 and 4 at 2.81 Å) and 4 In at 3.06 Å", "Ga": "8 Rh (2 at 2.60, 4 at 2.64 and 2 at 2.68 Å), 2 In at 3.06 Å and 2 Ga at 3.07 Å"}, "lowest_mixture_of_other_formulas": [{"formula": "RhIn", "space_group": "Pm-3m", "share_of_atoms": 0.583, "formation_energy_eV_per_atom": -0.515, "structure_is_from": "the Materials Project"}, {"formula": "Rh5InGa4", "space_group": "P4/mmm", "share_of_atoms": 0.417, "formation_energy_eV_per_atom": -0.693, "structure_is_from": "OQMD"}], "energy_above_that_mixture_meV_per_atom": 27}, "structure": {"cell": {"a": 4.325, "b": 12.994, "c": 6.623}, "sites": [["Rh", "4k", 0, 0, 0.2611], ["Rh", "8n", 0, 0.3286, 0.271], ["In", "2b", 0.5, 0, 0], ["In", "2c", 0.5, 0, 0.5], ["In", "4i", 0, 0.1668, 0], ["Ga", "4j", 0, 0.1663, 0.5]], "relaxed_in": "r²SCAN", "before_relaxation": {"source": "a calculated one from the Alexandria database", "space_group": "Cmmm", "cell": {"a": 4.369, "b": 13.116, "c": 6.697}, "sites": [["Rh", "4k", 0, 0, 0.2606], ["Rh", "8n", 0, 0.3285, 0.2708], ["In", "2b", 0.5, 0, 0], ["In", "2c", 0.5, 0, 0.5], ["In", "4i", 0, 0.1668, 0], ["Ga", "4j", 0, 0.1662, 0.5]]}}, "notes_on_the_results": {"notes": ["No lower state came from starting with parallel spins."]}, "run_times": {"relaxation_and_ground_state": ["The learned potential PET-MAD, first guess at the structure, which DFT may not use (12 atoms): 9 s on 4 vCPUs (AMD EPYC).", "r²SCAN single point, 5 runs (12 atoms): from 17 s (192 k-points, light settings) to 38 s (480 k-points) on 4 vCPUs (AMD EPYC), summing to 2.4 min.", "r²SCAN relaxation, 2 runs (12 atoms): 11 s (192 k-points, 6 steps) and 17 s (480 k-points, 4 steps) on 16 vCPUs (AMD EPYC).", "r²SCAN single point with band energies (12 atoms, 216 k-points, bands at 214 k-points): 16 s on 16 vCPUs (AMD EPYC).", "Together these used 22 vCPU-minutes."]}}